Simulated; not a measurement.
{"formula": "CeO2", "space_group": "Fm-3m", "property": "band gap", "method": {"name": "HSE06, without phonons or spin–orbit coupling, but for the values that name the coupling", "program": "dft", "known_error": "In our three tests on gaps that end in an empty f level, HSE06 without spin–orbit coupling lay 0 to 1.1 eV above the measured optical gap."}, "notes": ["HSE06's band edges were sought on its k-mesh, at points where the ground state's bands lie at or near their edges, and where its own levels pointed to a narrower gap. So a place that symmetry doesn't fix is usually taken from those bands, and is only rough.", "Coordinates of k are in the reciprocal axes of the conventional cell."], "structure": {"cell": {"a": 5.438}, "sites": [["Ce", "4a", 0, 0, 0], ["O", "8c", 0.25, 0.25, 0.25]], "relaxed_in": "r²SCAN", "starting_structure": "a measured one from the Crystallography Open Database"}, "values": {"band_gap_eV": 3.52, "gap_type": "indirect", "valence_top_at": "near k = (0.53, 0.53, 0)", "conduction_bottom_at": "L", "least_direct_gap_eV": 3.67, "least_direct_gap_at": "near k = (0.56, 0.56, 0)", "band_gap_with_spin_orbit_eV": 3.44}, "measured": ["The measured optical gap is 3.25 eV, from O 2p to Ce 4f states, at an unstated temperature, by diffuse reflectance, taken here to be of the form with space group Fm-3m (Lukens et al., Chemical Science, 2023).", "A measured optical gap includes the effect of vibrations, which usually narrow it, by as much as 1 eV in the widest gaps. The exciton's binding lowers it too, and only some calculations include that. It can lie above a calculated one where the gap is indirect or forbidden, or where it is read from a Tauc plot, which depends on the kind of transition that is assumed.", "Measured: band gap 3.2 eV (cubic).", "Measured: band gap 3.2 eV (approximate value).", "Measured: band gap 3.15 eV.", "Measured: smallest direct gap 3.27 eV (cubic fluorite, powder, UV-vis absorption).", "Measured: smallest direct gap 3.37 eV (fluorite, powder, diffuse reflectance)."], "ground_state": {"method": "r²SCAN", "program": "dft", "energy_above_hull_meV_per_atom": 0, "band_gap_eV": 2.2, "magnetic_order": "none"}, "notes_on_the_results": {"notes": ["The gap with spin–orbit coupling is HSE06's, less the 0.08 eV that the coupling takes from the gap in r²SCAN on this structure."]}, "run_times": {"this_property": ["HSE06 single point with band energies (3 atoms, 6×6×6 k-mesh, bands at 4 k-points): 8 s on 16 vCPUs (Intel Xeon).", "r²SCAN+SOC single point with band energies (3 atoms, 6×6×6 k-mesh, with a search for the band edges): 21 s on 4 vCPUs (Intel Xeon).", "Together these used 3.5 vCPU-minutes.", "Of these, the runs added for a study of the band edges with spin–orbit coupling used 84 vCPU-seconds."]}}